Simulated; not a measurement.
{"formula": "Ni2Pd6Au", "space_group": "C2/m", "property": "magnetic ground state among collinear orders", "method": {"name": "r²SCAN", "program": "dft", "known_error": "On metals of V to Ni other than oxides and halides in our tests, it told rightly whether a magnet has a net moment or is an antiferromagnet in 82 of 96, made strong magnets' net moments 14% too large on average, and gave moments to 13 of 22 that have no magnetic order. Its competing phases and elements may have used any of our builds. Put on one zero, their energies agreed within 0.13 meV per atom in nine of ten, but about one magnetic run in fifty ended in another state."}, "notes": ["The moments are spins alone, and a site's is that within a sphere whose radius is about 0.4 of its atom's shortest bond.", "A label such as Pd1 counts that element's sites, in the structure's order.", "The values with spin–orbit coupling rest on a further run, with no atom moved and the spins started along c. All the others leave it out.", "Moments that are too large can reverse the polarisation's sign, as they do in iron.", "In our tests r²SCAN made most magnetic metals' net moments too large, a few by over half. A weak moment can be several times too large, and even a large one may not be real."], "caution": "Some of these results are doubtful; see the notes after them.", "values": {"magnetic_order": "ferromagnetic", "kind_of_order_is_decided_in_this_method": true, "net_moment_μB_per_formula_unit": 3.59, "magnetisation_T": 0.32, "site_moments_μB": {"Ni": 1.19, "Pd1": 0.24, "Pd2": 0.25, "Pd3": 0.2, "Au": 0.04}, "spin_polarisation_at_fermi_level_percent": -66, "with_spin_orbit": {"sizes_of_spin_moments_μB": {"Ni": 1.18, "Pd": 0.23}, "net_spin_moment_μB_per_formula_unit": 3.55}, "without_it_on_the_same_k_points": {"sizes_of_spin_moments_μB": {"Ni": 1.18, "Pd": 0.23}, "net_spin_moment_μB_per_formula_unit": 3.59}, "list_of_orders": [{"order": "parallel spins", "energy_meV_per_magnetic_atom": 0}, {"order": "spins opposed in none of the Ni–Ni pairs at 2.58 Å, none at 2.88 Å and all at 7.09 Å", "energy_meV_per_magnetic_atom": 9.2}, {"order": "spins opposed in none of the Ni–Ni pairs at 2.58 Å, all at 2.88 Å and all at 7.09 Å", "energy_meV_per_magnetic_atom": 34}, {"order": "spins opposed in none of the Ni–Ni pairs at 2.58 Å, 1/4 at 2.88 Å and 3/4 at 7.09 Å", "energy_meV_per_magnetic_atom": 35}, {"order": "spins opposed in all of the Ni–Ni pairs at 2.58 Å, none at 2.88 Å and all at 7.09 Å", "energy_meV_per_magnetic_atom": 57}]}, "structure": {"cell": {"a": 8.74, "b": 3.907, "c": 8.145, "beta": 110.64}, "sites": [["Ni", "4i", 0.3421, 0, 0.443], ["Pd", "4i", 0.0198, 0, 0.3481], ["Pd", "4i", 0.3151, 0, 0.7539], ["Pd", "4i", 0.3395, 0, 0.1218], ["Au", "2a", 0, 0, 0]], "relaxed_in": "r²SCAN", "starting_structure": "a calculated one from the Alexandria database"}, "ground_state": {"method": "r²SCAN", "program": "dft", "energy_above_hull_meV_per_atom": 15}, "notes_on_the_results": {"notes": ["By their coarse meshes of k-points, the list's energies can be several meV off.", "The polarisation is averaged over about 0.1 eV, and is negative since it favours the minority spin.", "This is the lowest state found from 12 collinear starts. The list's distances and energies, per Ni, are from rougher runs with fewer k-points, on the structure relaxed from parallel spins. With the two compared states relaxed and with the full k-points, the best other state lies 6.8 meV per Ni higher. The list leaves out further states, from +48 up."]}}